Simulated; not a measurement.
{"material": "amorphous SiO₂/largely crystalline HfO₂ with an oxide layer of 75% W and 25% Yb", "family": "dipole layers between amorphous silica and largely crystalline hafnia", "design": {"dopant": "W", "codopant": "Yb", "share": 25}, "added_cations_1e14_per_cm2": {"W": 5.44, "Yb": 1.81}, "method": "Learned potentials made this structure. NEP89 quenched the two films, and PET-MAD relaxed them, and then, with every mass set to 25 u, melted the middle of the stack at 5000 K, held it at 3200 K for 4.5 ps, cooled it to 1400 K in 9 ps and then to 100 K, and relaxed it. r²SCAN in VASP at 420 eV (PAW, Γ point, dipole correction) then relaxed it for up to 12 steps, towards 0.12 eV/Å. Atoms tagged 0 stayed where the potentials put them, and those tagged 2 moved as one body. A threshold shift is the vacuum step of a blank, which is the same stack with a layer of HfO₂, less this stack's. The learned potential is poor for open 4f shells, so it melted Lu in place of Yb, and only the DFT relaxation tells the two apart. There Yb is trivalent, with its 4f electrons held in the core, so their levels are left out of the gap. Our DFT code has no PAW file of Eu, Gd or Yb with 4f in the core, so VASP calculated these cells. The undoped ones are our DFT code's.", "check_against_measurements": "This method missed its check: for six elements, differences between mean shifts were 0.32 V off, where 0.25 was allowed and predicting no change gives 0.44. That supports a large change's direction, and not its size. The other quantities are unchecked. No measured shift was compared for W. No measured shift was compared for Yb.", "limits": "There is no silicon channel, gate metal or fixed charge, and the layer was put at the interface by hand. The potentials have no explicit long-range electrostatics. PET-MAD's energies favour large dipoles more than r²SCAN's do, so it probably exaggerates differences between layers. The slab's free faces can set its gap. The melt's height is fixed by an assumed volume for each oxide, which the added thickness mostly repeats.", "note": "This is one small glass. Its step scatters from glass to glass by 0.6 to 1.2 V, depending on the layer, so only the mean of many is a prediction. A state's shares are of its weight inside VASP's PAW spheres, and another division would give other shares.", "zero_of_the_shifts": "The blank only adds HfO₂ to HfO₂, which should shift nothing, yet its vacuum step lies 0.26 ± 0.05 V from that of the stack with no layer, for an unknown cause. So the zero of these shifts is unsure by about that much, and those from the blank were mostly more negative than the measured ones. This layer's mean shift is negative from the blank and positive from the stack with no layer, so the calculation doesn't show which way it moves a threshold.", "threshold_shift_of_all_cells_V": {"mean": -0.183, "standard_error": 0.09, "cells": 126, "mean_from_the_stack_with_no_layer": 0.083}, "r2SCAN": {"vacuum_step_hafnia_less_silica_eV": -2.447, "slab_gap_eV": 2.169, "highest_filled_state_shares": {"O": 0.9, "Si": 0.0, "Hf": 0.0, "W": 0.0, "Yb": 0.1}, "lowest_empty_state_shares": {"O": 0.24, "Si": 0.0, "Hf": 0.05, "W": 0.71, "Yb": 0.0}, "threshold_shift_V": 0.745, "largest_force_left_eV_per_angstrom": 1.571, "dopants": {"W": {"effective_coordination_number": 4.37, "oxygen_bond_angstrom": 1.846, "share_of_its_oxygens_on_Si": 0.2, "share_of_its_oxygens_on_Hf": 0.44}, "Yb": {"effective_coordination_number": 5.77, "oxygen_bond_angstrom": 2.2, "share_of_its_oxygens_on_Si": 0.33, "share_of_its_oxygens_on_Hf": 0.5}}, "Si_O_Si_bridges": 43, "oxygens_on_one_Si": 10, "O_O_bonds": 0}, "structure_from_the_learned_potentials": {"cell_angstrom": [10.5, 10.5, 30.0], "elements": "O O O O O Si Si Si Si O Si Si O O O O O O O O Si Si O O Si Si O O O O Si O O Si Si O O Si O O Si Si Si Si O Si O O O O O O Si Si O O O Si O O O O O Si O O O O O Si O O Hf O Hf Hf Hf Hf O O O O O O O O O O O Hf O O O O O O O O O O O O O O Hf Hf Hf O O O O O Hf Hf Hf O O O O O Hf Hf Hf Hf Hf Hf O Hf O Hf Hf O O O O O Hf Hf O O Hf O O O W O O O O O O O W O O O W O O O O W O O O Yb O W W O Yb O O", "tags": "01101001111001001110010101100011110000111111101110000111000000000011100122111121112121122122212112121221121221212121121212212222112211112122211211111111111111111111111111111", "positions_angstrom": [[1.5, 6.109, 8.488], [10.477, 2.269, 11.207], [2.374, 4.411, 15.319], [9.453, 1.032, 5.161], [10.374, 10.402, 12.215], [4.208, 8.184, 6.166], [9.647, 2.476, 5.956], [0.327, 10.131, 13.758], [2.222, 7.829, 13.58], [4.007, 9.544, 10.632], [8.066, 4.593, 9.362], [3.072, 6.487, 8.355], [7.533, 4.379, 7.857], [0.996, 6.88, 13.324], [8.498, 3.562, 5.542], [2.8, 2.696, 7.48], [2.411, 1.747, 9.814], [1.726, 4.044, 11.115], [5.686, 7.696, 11.177], [9.347, 2.106, 7.519], [7.524, 4.675, 6.271], [0.328, 3.674, 11.9], [7.769, 8.031, 7.6], [5.75, 5.423, 12.243], [6.704, 9.218, 7.63], [10.464, 6.503, 8.795], [7.889, 7.081, 12.416], [3.265, 4.152, 5.396], [8.193, 6.123, 5.886], [9.105, 8.671, 5.36], [2.794, 2.838, 10.927], [6.255, 2.852, 12.348], [9.332, 0.472, 9.669], [7.034, 2.075, 11.165], [9.963, 10.041, 5.672], [0.976, 9.902, 5.153], [5.645, 8.907, 6.445], [2.952, 1.328, 8.345], [6.031, 0.953, 10.566], [4.248, 3.559, 10.874], [6.724, 6.515, 11.514], [4.111, 7.936, 11.011], [9.611, 0.921, 11.205], [5.132, 3.98, 12.198], [9.6, 5.102, 9.065], [2.338, 2.895, 5.924], [8.198, 1.237, 11.903], [3.549, 6.901, 9.879], [7.277, 5.764, 10.156], [3.351, 7.867, 7.519], [0.69, 3.065, 5.791], [9.98, 10.101, 7.295], [4.397, 5.188, 6.034], [5.126, 10.373, 9.778], [5.969, 9.21, 9.053], [4.116, 3.936, 13.503], [5.934, 4.643, 5.831], [2.359, 10.478, 5.768], [3.961, 5.355, 7.602], [3.424, 9.337, 5.346], [2.252, 0.192, 7.4], [2.692, 1.472, 5.173], [4.458, 0.77, 8.608], [8.807, 7.499, 6.493], [10.143, 7.243, 7.356], [4.354, 6.725, 5.419], [10.322, 7.405, 10.094], [9.705, 4.749, 11.921], [7.705, 3.148, 10.111], [9.003, 0.622, 8.076], [7.481, 0.161, 7.646], [3.373, 7.708, 12.449], [3.867, 4.975, 24.418], [5.017, 3.224, 24.843], [8.298, 8.378, 20.731], [0.083, 10.308, 19.404], [3.063, 5.102, 20.78], [2.863, 1.453, 20.721], [10.266, 3.233, 24.847], [3.956, 10.259, 21.121], [1.573, 6.708, 21.036], [3.934, 3.227, 20.899], [2.574, 3.231, 24.794], [6.634, 3.203, 21.078], [5.337, 4.975, 23.029], [1.429, 3.112, 21.193], [9.311, 6.597, 20.91], [5.336, 8.477, 23.027], [10.263, 10.232, 24.842], [5.466, 10.264, 19.726], [7.821, 10.231, 24.792], [7.863, 8.48, 22.835], [5.338, 1.478, 23.024], [6.842, 8.691, 19.372], [2.572, 10.228, 24.79], [6.668, 10.452, 21.269], [7.574, 8.264, 16.352], [2.616, 1.483, 22.834], [1.956, 6.215, 17.181], [2.614, 8.482, 22.83], [3.864, 3.699, 17.519], [5.014, 10.227, 24.839], [5.011, 6.725, 24.842], [1.564, 1.386, 19.121], [5.573, 7.002, 19.477], [1.202, 10.233, 23.316], [1.513, 0.855, 16.612], [7.865, 4.979, 22.837], [10.262, 6.73, 24.843], [1.946, 8.174, 18.698], [7.82, 6.734, 24.793], [7.091, 5.476, 16.136], [6.455, 3.227, 23.317], [8.107, 1.539, 20.768], [1.205, 3.234, 23.319], [4.345, 8.672, 19.288], [6.744, 6.695, 21.171], [7.866, 1.483, 22.836], [9.166, 10.305, 20.912], [7.824, 3.231, 24.794], [5.362, 3.172, 19.411], [3.864, 8.476, 24.415], [9.115, 8.48, 24.42], [8.163, 4.997, 20.653], [6.451, 6.727, 23.318], [9.118, 4.98, 24.421], [2.57, 6.732, 24.786], [3.87, 1.477, 24.418], [1.836, 4.648, 19.123], [0.271, 3.131, 19.565], [6.453, 10.228, 23.317], [0.086, 8.482, 23.03], [4.336, 1.413, 19.193], [4.767, 5.099, 19.415], [1.419, 10.099, 21.023], [2.957, 1.825, 15.222], [9.118, 1.482, 24.422], [2.833, 8.479, 20.692], [0.088, 1.486, 23.031], [2.616, 4.977, 22.832], [1.2, 6.731, 23.314], [7.41, 6.104, 18.848], [6.2, 2.3, 16.595], [0.086, 4.981, 23.028], [8.225, 5.224, 17.375], [4.504, 7.3, 17.303], [1.75, 9.389, 13.668], [6.795, 9.972, 14.373], [2.813, 7.631, 15.159], [2.802, 2.025, 12.393], [8.803, 3.402, 16.745], [9.434, 1.597, 19.047], [2.927, 7.946, 16.979], [0.219, 10.231, 17.4], [9.65, 4.746, 19.108], [0.541, 0.814, 14.85], [2.31, 4.368, 17.146], [2.875, 9.781, 16.773], [4.088, 6.859, 20.972], [9.757, 8.488, 19.293], [1.108, 2.978, 17.214], [8.093, 9.582, 15.402], [9.616, 6.284, 17.088], [9.622, 9.175, 14.379], [9.256, 3.221, 21.026], [9.876, 6.8, 12.015], [8.275, 0.553, 16.574], [7.677, 2.101, 17.412], [2.611, 3.0, 13.974], [6.876, 1.275, 19.032], [0.283, 6.654, 19.125], [0.869, 3.366, 13.476], [7.271, 3.694, 18.612]]}, "structure_after_r2SCAN": {"cell_angstrom": [10.5, 10.5, 30.0], "elements": "O O O O O Si Si Si Si O Si Si O O O O O O O O Si Si O O Si Si O O O O Si O O Si Si O O Si O O Si Si Si Si O Si O O O O O O Si Si O O O Si O O O O O Si O O O O O Si O O Hf O Hf Hf Hf Hf O O O O O O O O O O O Hf O O O O O O O O O O O O O O Hf Hf Hf O O O O O Hf Hf Hf O O O O O Hf Hf Hf Hf Hf Hf O Hf O Hf Hf O O O O O Hf Hf O O Hf O O O W O O O O O O O W O O O W O O O O W O O O Yb O W W O Yb O O", "tags": "01101001111001001110010101100011110000111111101110000111000000000011100122111121112121122122212112121221121221212121121212212222112211112122211211111111111111111111111111111", "positions_angstrom": [[1.5, 6.109, 8.488], [10.453, 2.288, 11.007], [2.206, 4.157, 15.086], [9.453, 1.032, 5.161], [10.497, 10.323, 11.946], [4.208, 8.184, 6.166], [9.647, 2.476, 5.956], [0.179, 9.817, 13.47], [2.182, 7.564, 13.413], [4.042, 9.516, 10.635], [8.091, 4.557, 9.374], [3.072, 6.487, 8.355], [7.533, 4.379, 7.857], [1.039, 6.55, 13.068], [8.498, 3.562, 5.542], [2.8, 2.696, 7.48], [2.34, 1.727, 9.77], [1.79, 3.976, 11.226], [5.715, 7.608, 11.151], [9.347, 2.106, 7.519], [7.524, 4.675, 6.271], [0.311, 3.606, 11.863], [7.769, 8.031, 7.6], [5.635, 5.332, 12.292], [6.704, 9.218, 7.63], [10.459, 6.494, 8.793], [7.723, 7.069, 12.666], [3.265, 4.152, 5.396], [8.193, 6.123, 5.886], [9.105, 8.671, 5.36], [2.804, 2.755, 10.9], [6.359, 2.82, 12.363], [9.282, 0.414, 9.636], [7.092, 2.027, 11.161], [9.963, 10.041, 5.672], [0.976, 9.902, 5.153], [5.645, 8.907, 6.445], [2.952, 1.328, 8.345], [6.065, 0.924, 10.575], [4.283, 3.416, 10.894], [6.663, 6.417, 11.638], [4.148, 7.904, 10.978], [9.655, 0.905, 11.114], [5.127, 3.835, 12.252], [9.611, 5.081, 9.052], [2.338, 2.895, 5.924], [8.274, 1.198, 11.899], [3.576, 6.873, 9.862], [7.4, 5.688, 10.351], [3.351, 7.867, 7.519], [0.69, 3.065, 5.791], [9.98, 10.101, 7.295], [4.397, 5.188, 6.034], [5.142, 10.366, 9.777], [5.974, 9.198, 9.053], [4.108, 3.576, 13.529], [5.934, 4.643, 5.831], [2.359, 10.478, 5.768], [3.961, 5.355, 7.602], [3.424, 9.337, 5.346], [2.252, 0.192, 7.4], [2.692, 1.472, 5.173], [4.458, 0.77, 8.608], [8.807, 7.499, 6.493], [10.143, 7.243, 7.356], [4.354, 6.725, 5.419], [10.253, 7.376, 10.105], [9.707, 4.701, 11.932], [7.736, 3.09, 10.08], [9.003, 0.622, 8.076], [7.481, 0.161, 7.646], [3.415, 7.616, 12.396], [3.267, 4.13, 23.781], [4.417, 2.379, 24.206], [7.694, 7.527, 20.102], [-0.416, 9.339, 18.724], [2.591, 4.352, 20.235], [2.299, 0.642, 20.116], [9.667, 2.389, 24.21], [3.399, 9.403, 20.466], [1.033, 5.916, 20.466], [3.317, 2.408, 20.298], [1.975, 2.387, 24.157], [6.074, 2.323, 20.452], [4.737, 4.131, 22.392], [0.782, 2.126, 20.587], [8.752, 5.783, 20.304], [4.736, 7.632, 22.39], [9.663, 9.388, 24.205], [4.897, 9.432, 19.066], [7.222, 9.386, 24.155], [7.264, 7.636, 22.198], [4.738, 0.634, 22.387], [6.208, 7.821, 18.767], [1.972, 9.384, 24.152], [6.073, 9.618, 20.624], [6.979, 7.403, 15.377], [2.016, 0.639, 22.198], [1.537, 5.675, 17.069], [2.014, 7.638, 22.193], [3.37, 2.856, 17.184], [4.414, 9.383, 24.202], [4.412, 5.881, 24.205], [1.069, 0.581, 18.453], [5.036, 6.13, 18.786], [0.602, 9.389, 22.68], [1.198, 0.202, 16.308], [7.265, 4.135, 22.2], [9.663, 5.885, 24.206], [1.201, 7.74, 18.332], [7.22, 5.889, 24.156], [6.585, 4.533, 15.483], [5.856, 2.383, 22.68], [7.564, 0.631, 20.111], [0.606, 2.389, 22.682], [3.662, 7.88, 18.512], [6.207, 5.843, 20.554], [7.267, 0.638, 22.199], [8.599, 9.41, 20.258], [7.224, 2.386, 24.157], [4.825, 2.338, 18.819], [3.265, 7.632, 23.778], [8.515, 7.636, 23.783], [7.616, 4.173, 20.055], [5.852, 5.882, 22.681], [8.518, 4.135, 23.784], [1.971, 5.888, 24.148], [3.27, 0.632, 23.781], [1.278, 3.888, 18.728], [-0.334, 2.27, 18.956], [5.853, 9.384, 22.68], [-0.514, 7.638, 22.393], [3.815, 0.596, 18.63], [4.29, 4.256, 18.982], [0.835, 9.349, 20.466], [2.669, 1.354, 15.029], [8.519, 0.638, 23.784], [2.224, 7.714, 20.13], [-0.512, 0.641, 22.394], [2.016, 4.133, 22.196], [0.6, 5.887, 22.677], [6.83, 5.143, 18.229], [5.73, 1.277, 15.806], [-0.514, 4.137, 22.391], [7.694, 4.238, 16.745], [4.127, 6.282, 16.893], [1.616, 9.085, 13.576], [6.29, 9.322, 13.444], [2.627, 7.149, 14.978], [2.79, 1.756, 12.245], [8.3, 2.433, 16.118], [8.932, 0.69, 18.426], [2.621, 7.317, 16.803], [-0.156, 9.458, 16.781], [9.095, 3.913, 18.541], [0.183, 0.45, 14.597], [1.892, 3.75, 16.83], [2.576, 9.175, 16.53], [3.549, 6.142, 20.28], [9.043, 7.627, 18.57], [0.638, 2.434, 16.726], [7.59, 8.648, 14.36], [9.075, 5.346, 16.486], [9.471, 8.678, 13.656], [8.646, 2.346, 20.381], [9.769, 6.765, 12.031], [7.775, -0.45, 15.686], [7.183, 1.04, 16.666], [2.52, 2.647, 13.84], [6.386, 0.271, 18.317], [-0.3, 5.864, 18.528], [0.771, 3.016, 13.384], [6.666, 2.705, 17.876]]}, "run_times": ["melt and quench of 2 cells with the learned potential PET-MAD, 64 runs (173 atoms): 2,274 to 6,916 s each on 4 vCPUs (AMD EPYC, Intel Xeon).", "r²SCAN relaxation in VASP, 128 runs (173 atoms): 1,358 to 14,206 s each on 16 vCPUs (AMD EPYC, Intel Xeon).", "HSE06 single point in VASP, 4 runs (173 atoms): 2,264 to 3,886 s each on 16 vCPUs (AMD EPYC, Intel Xeon)."]}